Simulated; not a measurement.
{"formula": "La2Co2Te", "space_group": "P6_3/mmc", "property": "orbital make-up of the electronic states", "method": {"name": "r²SCAN, with Löwdin's projections of the states", "program": "our DFT code", "known_error": "In our tests on 61 crystals, our DFT code and VASP agreed within 0.05 eV on a centre and 1 point on a share nine times in ten, but another choice of orbitals often changes a share by 10 to 60% of itself, and typically moves a centre by 0.1 eV, or by 0.3 for an early metal's d and 0.7 for a metal's p."}, "notes": ["Our DFT code projects the states on free atoms' orbitals, made orthogonal by Löwdin's method, and our own script averages over energy, so counts and shares are approximate.", "A shell's centre is the mean energy of the middle 80% of its filled states, over all its element's atoms, and its marks are the means around their 10% and 90% points. Its count includes its share of the bonds, so a formally empty shell has one too.", "Energies are from the Fermi level, and states are counted down to −12 eV, or −17 for La 5d, Te 5s and Te 5p. A shell may have gaps between its marks, so its centre is a mean and needn't be a level. Weight in a distant band can pull a mark far out, and the centre too.", "Densities of states are of both spins, and are converged to about 5%, except beside narrow peaks and in dips. Those at the Fermi level are averaged over about 0.1 eV, so beside a steep edge they take in its tail.", "The rest of the states lies in shells that aren't named, such as most elements' outer s, or in no orbital, as between the atoms. Most metals' empty p shells aren't projected on, so their neighbours' counts and shares take in part of that weight.", "The d shell of La is wide enough to take in part of the neighbours' states, so its weight in the filled states and at the Fermi level can be too high.", "The f shell of La is empty in the free atom, so its count is mixed in from other states, and its weight in the filled states and at the Fermi level depends much on the projection.", "These states are calculated without spin–orbit coupling, which would split Te 5p.", "The remaining notes are on the crystal's structure and ground state.", "r²SCAN can give a metal moments that are too large, or that the real one lacks, and can choose the wrong order."], "caution": "The crystal's structure or ground state is in some doubt; see the notes after the results.", "structure": {"cell": {"a": 4.153, "c": 17.191}, "sites": [["La", "4e", 0, 0, 0.1164], ["Co", "4f", "1/3", "2/3", 0.5043], ["Te", "2c", "1/3", "2/3", 0.25]], "relaxed_in": "r²SCAN", "starting_structure": "a calculated one, made by putting other elements into a structure from the Materials Project or the Crystallography Open Database and relaxing it with the learned potential PET-OMat"}, "values": {"filled_shells": {"La 5d": {"electrons_per_atom": 2.2, "centre_eV": -2.38, "lower_mark_eV": -5.2, "upper_mark_eV": -0.5}, "La 4f": {"electrons_per_atom": 0.2, "centre_eV": -1.82, "lower_mark_eV": -3.6, "upper_mark_eV": -0.5}, "Co 3d": {"electrons_per_atom": 7.8, "centre_eV": -2.36, "lower_mark_eV": -3.7, "upper_mark_eV": -1.0}, "Te 5s": {"electrons_per_atom": 1.6, "centre_eV": -11.32, "lower_mark_eV": -11.6, "upper_mark_eV": -10.6}, "Te 5p": {"electrons_per_atom": 4.5, "centre_eV": -2.96, "lower_mark_eV": -4.1, "upper_mark_eV": -1.6}}, "states_at_the_fermi_level_per_eV_per_atom": 0.4, "mean_states_per_eV_per_atom_in_ranges_from_the_fermi_level": {"−1.5 to 0 eV": 0.87, "−0.3 to 0 eV": 0.4, "0 to 0.3 eV": 0.49, "0 to 1.5 eV": 1.17}, "shares_at_the_fermi_level_percent": {"La 5d": 54, "Co 3d": 23, "Te 5p": 4, "La 4f": 3, "the rest": 16}, "states_at_the_fermi_level_per_eV_per_atom_of_its_element": {"La 5d": 0.55, "La 4f": 0.034, "Co 3d": 0.23, "Te 5s": 0.007, "Te 5p": 0.071}}, "ground_state": {"method": "r²SCAN", "program": "our DFT code", "energy_above_hull_meV_per_atom": 60, "magnetic_order": "ferromagnetic", "kind_of_order_is_decided_in_this_method": false}, "notes_on_the_results": {"notes": ["Within 1.5 eV of the Fermi level the density of states, per eV and atom and averaged over about 0.1 eV, is highest (2.31) at −1.45 eV. It stays above half of that from −2.88 to −1.27 eV, which reaches beyond those 1.5 eV. Within 1.5 eV of the Fermi level it is lowest (0.35) at −0.40 eV.", "The remaining notes are on the crystal's structure and ground state.", "The magnetic order is undecided, since the lowest states are too close to rank with confidence."]}, "run_times": {"this_property": ["Our DFT code, r²SCAN single point with density of states (10 atoms, 300 k-points, 1,296-point k-mesh for the density of states, spin-polarised): 45 s on 16 vCPUs (AMD EPYC)."]}}